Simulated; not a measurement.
{"formula": "Sr2Pd6AsTe", "space_group": "Pmmn", "property": "Bader charges", "method": {"name": "r²SCAN, with Bader's analysis of the density", "program": "our DFT code", "known_error": "In our tests on over 100 crystals, our DFT code's and VASP's mean charges of an element differed by 0.01 e in the median, and by about 0.3 e at most, in perchlorates, where our DFT code's match a calculation with all the electrons."}, "notes": ["Sites are numbered by element in the order of the structure's list, and are given only where an element's atoms differ by 0.05 e or more.", "A Bader charge is not an oxidation state: in a salt it's usually smaller, and in an alloy it also counts how the atoms share the space.", "Our own script averages the atoms' charges, and gives any maximum of the density on a bond between two like atoms of a non-metal or metalloid to those atoms.", "Electrons between the atoms, as in an electride, count as an atom's unless the density has a maximum there.", "The values leave out spin–orbit coupling."], "values": {"mean_charges_e": {"Sr": 1.45, "Pd": -0.43, "As": -0.16, "Te": -0.18}, "charges_of_unlike_sites_e": {"Pd1": -0.39, "Pd2": -0.56, "Pd3": -0.33}, "mean_basin_volumes_Å3": {"Sr": 19.1, "Pd": 22.0, "As": 18.8, "Te": 26.4}}, "structure": {"origin_choice": 2, "cell": {"a": 5.627, "b": 8.987, "c": 8.512}, "sites": [["Sr", "4e", 0.25, 0.0008, 0.2304], ["Pd", "4e", 0.25, 0.0021, 0.6069], ["Pd", "4f", 0.0052, 0.25, 0.977], ["Pd", "4f", 0.5029, 0.25, 0.5043], ["As", "2a", 0.25, 0.25, 0.7423], ["Te", "2b", 0.25, 0.75, 0.7693]], "relaxed_in": "r²SCAN", "starting_structure": "a calculated one from the Alexandria database"}, "ground_state": {"method": "r²SCAN", "program": "our DFT code", "energy_above_hull_meV_per_atom": 82, "magnetic_order": "none"}, "run_times": {"this_property": ["Our DFT code, r²SCAN single point with Bader charges (20 atoms, 224 k-points): 48 s on 16 vCPUs (Intel Xeon)."]}}